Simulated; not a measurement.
{"formula": "Mn2Pd6Cu", "space_group": "P4_2/mnm", "property": "relaxed structure and formation energy", "method": {"name": "r²SCAN", "program": "dft", "known_error": "On magnetic metals in our tests, it missed measured formation enthalpies by 0.08 eV per atom and volumes by 2% on average. Its competing phases and elements may have used any of our builds. Put on one zero, their energies agreed within 0.13 meV per atom in nine of ten, but about one magnetic run in fifty ended in another state."}, "notes": ["A learned potential took the relaxation's first steps, and DFT finished it. No distortion of lower symmetry was looked for, except any that an order of spins or orbitals brings, so the crystal may be unstable against one.", "The hull is built from a list of measured and predicted phases of these elements, in the same method. Most of those were relaxed by a learned potential and then loosely by DFT, which in a few left the potential's cell as it was.", "In our tests the cohesive energies of 22 transition metals missed by 0.4 eV per atom on average, and a compound carries its elements' errors in proportion.", "The states at the Fermi level are averaged over about 0.1 eV.", "A label such as Pd1 counts that element's sites, in the structure's order.", "The formation energy is relative to antiferromagnetic δ-Mn (lower in r²SCAN than its usual form), fcc Pd (ferromagnetic in r²SCAN, unlike the real metal; the moments lower that metal by about 10 meV per Pd atom) and fcc Cu.", "Our list of phases has no other structure of this formula, so none was compared.", "A non-collinear magnetic order, of which none was calculated, may be lower.", "r²SCAN can give a metal moments that are too large, or that the real one lacks, and can choose the wrong order."], "structure": {"cell": {"a": 8.086, "c": 3.992}, "sites": [["Mn", "4f", 0.3182, 0.3182, 0], ["Pd", "4g", 0.3539, 0.6461, 0], ["Pd", "8i", 0.0121, 0.6728, 0], ["Cu", "2a", 0, 0, 0]], "relaxed_in": "r²SCAN", "before_relaxation": {"source": "a calculated one from the Alexandria database", "space_group": "P4_2/mnm", "cell": {"a": 8.165, "c": 4.031}, "sites": [["Mn", "4f", 0.3191, 0.3191, 0], ["Pd", "4g", 0.3534, 0.6466, 0], ["Pd", "8i", 0.0112, 0.6723, 0], ["Cu", "2a", 0, 0, 0]]}}, "values": {"formation_energy_eV_per_atom": -0.34, "energy_above_hull_meV_per_atom": 3, "cohesive_energy_eV_per_atom": 4.22, "band_gap_eV": 0.0, "states_at_fermi_level_per_eV_per_atom": 0.32, "unenhanced_sommerfeld_coefficient_mJ_per_K2_per_mol_of_atoms": 0.75, "density_g_per_cm3": 10.33, "volume_Å3_per_atom": 14.5, "magnetic_order": "antiferromagnetic", "kind_of_order_is_decided_in_this_method": true, "net_moment_μB_per_formula_unit": 0.0, "dimensions_of_bonding": 3, "is_polar": false, "nearest_neighbours_Å": {"Pd–Cu": 2.6, "Mn–Pd": 2.67}, "neighbours": {"Mn": "10 Pd (4 at 2.67, 4 at 2.69 and 2 at 2.80 Å) and 2 Cu at 2.88 Å [cuboctahedron]", "Pd1": "2 Cu at 2.60 Å, 4 Mn (2 at 2.67 and 2 at 2.80 Å) and 6 Pd (2 at 2.77 and 4 at 2.79 Å) [cuboctahedron]", "Pd2": "1 Cu at 2.65 Å, 3 Mn (1 at 2.67 and 2 at 2.69 Å) and 8 Pd at 2.77 to 2.81 Å [cuboctahedron]", "Cu": "8 Pd (4 at 2.60 and 4 at 2.65 Å) and 4 Mn at 2.88 Å [cuboctahedron]"}, "shortest_distances_of_other_pairs_Å": {"Mn–Mn": 3.99, "Cu–Cu": 3.99}, "lowest_mixture_of_other_formulas": [{"formula": "MnPd3", "space_group": "I4/mmm", "share_of_atoms": 0.533, "formation_energy_eV_per_atom": -0.364, "structure_is_from": "the Materials Project"}, {"formula": "MnPd6Cu5", "space_group": "P2/m", "share_of_atoms": 0.267, "formation_energy_eV_per_atom": -0.217, "structure_is_from": "OQMD"}, {"formula": "MnPd2", "space_group": "Pnma", "share_of_atoms": 0.2, "formation_energy_eV_per_atom": -0.454, "structure_is_from": "the Materials Project"}], "energy_above_that_mixture_meV_per_atom": 3}, "notes_on_the_results": {"notes": ["The relaxed crystal is itself among the listed phases, one from Alexandria."]}, "run_times": {"relaxation_and_ground_state": ["The learned potential PET-OMat, first guess at the structure, which DFT may not use (18 atoms): 8 s on 4 vCPUs (AMD EPYC).", "r²SCAN single point, 14 runs (spin-polarised): from 13 s (18 atoms, 32 k-points) to 4.7 min (36 atoms, 96 k-points, light settings) on 4 vCPUs, summing to 26 min.", "r²SCAN single point, 2 runs (spin-polarised, light settings): 10 s (18 atoms, 192 k-points) and 23 s (36 atoms, 80 k-points) on 16 vCPUs (AMD EPYC 9R45).", "r²SCAN single point (18 atoms, 350 k-points, spin-polarised): 4 s on one H100 GPU.", "r²SCAN relaxation, 2 runs (18 atoms, 160 k-points, spin-polarised): 2.1 min (4 steps) and 2.2 min (5 steps) on 4 vCPUs (Intel Xeon Platinum 8488C).", "r²SCAN single point with band energies (18 atoms, 350 k-points, bands at 166 k-points, spin-polarised): 2.4 min on 16 vCPUs (Intel Xeon).", "Together these used 2.8 vCPU-hours and 4 s of an H100."]}}